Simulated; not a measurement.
{"formula": "PrHo3S6", "space_group": "P2_1/m", "property": "point defect", "of": {"defect": "S vacancy", "site": ["S", "2e", 0.4778, 0.25, 0.1115]}, "method": {"name": "DD-RSH-CAM supercell at one k-point, with the atoms held where r²SCAN left them after a search in PBEsol, and corrected for its size", "program": "VASP 6.6.1, with our DFT code for the band gap and the permittivities, and pydefect 0.10.1 for the correction", "known_error": "Seven anion vacancies' levels were 0.2 eV from measured ones on average."}, "notes": ["A shallow level's depth isn't the hybrid's own, since the model takes its mass and permittivity from the study in r²SCAN.", "The remaining notes are on the crystal's structure and ground state.", "Pr and Ho are calculated as trivalent, with their 4f electrons held in the core, so those moments and levels are left out. Their PAW files are pslibrary's, regenerated with an added f projector that was set by agreement with VASP.", "The gap in r²SCAN is typically 20 to 30% too narrow, by our tests."], "caution": "Some of these results are doubtful; see the notes after them.", "values": {"host_band_gap_eV": 2.09, "stable_charges": [2, 1, 0], "further_charges_may_be_stable": true, "transition_levels": [{"charges": "+2/+1", "above_valence_band_eV": 1.93, "below_conduction_band_eV": 0.16, "kind": "shallow donor"}, {"charges": "+1/0", "above_valence_band_eV": 2.05, "below_conduction_band_eV": 0.04, "kind": "shallow donor"}]}, "structure": {"cell": {"a": 11.043, "b": 3.979, "c": 11.321, "beta": 108.8}, "sites": [["Pr", "2e", 0.0497, 0.25, 0.1954], ["Ho", "2e", 0.1615, 0.25, 0.5871], ["Ho", "2e", 0.4421, 0.25, 0.3328], ["Ho", "2e", 0.6797, 0.25, 0.0019], ["S", "2e", 0.1195, 0.25, 0.9635], ["S", "2e", 0.3943, 0.25, 0.558], ["S", "2e", 0.4778, 0.25, 0.1115], ["S", "2e", 0.7332, 0.25, 0.7715], ["S", "2e", 0.8024, 0.25, 0.2514], ["S", "2e", 0.918, 0.25, 0.5928]], "relaxed_in": "r²SCAN", "starting_structure": "a calculated one from the Materials Project"}, "ground_state": {"method": "r²SCAN", "program": "our DFT code", "energy_above_hull_meV_per_atom": 0, "magnetic_order_without_4f_moments": "none"}, "notes_on_the_results": {"notes": ["Charges from +2 to 0 were calculated, in a supercell of 60 atoms whose images lie 11.0 Å apart. There, at one mean-value k-point, away from Γ, VASP relaxed seven defect structures with PBEsol, and then, with r²SCAN, the best at each charge that the defect held. A relaxation stops, often at its first step in the second functional, once it is predicted to gain under 4 meV more in the first or 8 meV in the second, and that gain is counted. One that runs out of steps may have up to 50 meV left. The size correction (after Kumagai and Oba) uses a static permittivity of 14.3 to 17.0 by axis. Of three sites it is on the one that is lowest at a charge of +2, by 0.33 and 0.92 eV in PBEsol. Its other charges were started only there, and on another site its levels may differ. Of the six sites that S has, only three were calculated.", "VASP then ran DD-RSH-CAM on two of the defect's structures and on the perfect cell, with the atoms held. Those are the states that were stable in r²SCAN or might become so, and the hybrid hasn't tested any other charge. The valence-band top is the perfect cell's highest level, moved by r²SCAN's step from its k-point to the true top, and the gap of 2.1 eV is DD-RSH-CAM's by our DFT code. The 4f electrons of Pr and Ho are held in the core, so any band edge, level or trapping that they would bring is left out. DD-RSH-CAM's share of exact exchange falls from 100% at short range to 16% at long range, which is the inverse of the crystal's electronic permittivity, and is half way between at 0.4 Å.", "As the Fermi level rises through the gap, the defect's charge goes from +2 to +1, then 0. (+2/+1) is shallow: no deeper state of its electron was found, and a hydrogen-like model with a calculated band mass of 0.69 free-electron masses binds it by roughly 0.16 eV. (+1/0) is shallow: no deeper state of its electron was found, and a hydrogen-like model with a calculated band mass of 0.69 free-electron masses binds it by roughly 0.039 eV. No negative state was found to be stable in the gap.", "Counting from the valence-band top, the study from r²SCAN's energies, in HSE06's gap of 1.8 eV, has (+2/+1) shallow, about 0.16 eV from the conduction-band bottom by a hydrogen-like model; (+1/0) shallow, about 0.039 eV from the conduction-band bottom by a hydrogen-like model.", "At a charge of +2, its 4 nearest Ho (at first 2.66 to 2.88 Å away) move about 0.3 Å outwards.", "In DD-RSH-CAM some of the charge is in a band at a charge of +1, so that state is left out.", "No run was made at a negative charge, since the search stops where PBEsol shows no level of the defect's own for more electrons, so such a state isn't ruled out.", "These further numbers aren't settled. A state at a charge of +1 isn't counted, since some of the charge is in a band. If it is counted, then by DD-RSH-CAM's own states, at +2 and +1, (+2/+1) lies 0.36 eV below the conduction-band bottom. The energy of so spread an electron depends on the cell. At its one k-point, the perfect crystal's lowest empty level lies 0.23 eV above the conduction-band bottom, and the electron gains up to 0.25 eV by exchange with itself."]}, "run_times": {"this_property": ["Our DFT code, r²SCAN DFPT permittivity and Born charges with their ground state (20 atoms, 48 k-points, 336-point k-mesh for the field's response in a reduced basis): 8.5 min on 16 vCPUs (AMD EPYC).", "Our DFT code, RPA@r²SCAN dielectric matrix at one q-point with its ground state (20 atoms, 2 k-points, 1,964 empty bands, 150 eV screening cutoff): 3.3 min on 16 vCPUs (Intel Xeon).", "Our DFT code, DD-RSH-CAM single point (20 atoms, 36 k-points): 17 min on 32 vCPUs (Intel Xeon).", "Our DFT code, r²SCAN single point (20 atoms, 20 k-points): 22 s on 4 vCPUs (Intel Xeon).", "Our DFT code, HSE06 single point (20 atoms, 36 k-points): 8.8 min on 32 vCPUs (Intel Xeon).", "Our DFT code, r²SCAN single point with band energies (20 atoms, 48 k-points, bands at 4 k-points): 11 s on 16 vCPUs (Intel Xeon).", "Our DFT code, r²SCAN DFPT Γ-point phonons, permittivity and Born charges with their ground state (20 atoms, 48 k-points, 336-point k-mesh for the field's response in a reduced basis): 14 min on 16 vCPUs (AMD EPYC).", "pydefect, finite-size charge corrections, 8 runs: 2 to 3 s each on 4 vCPUs, summing to 20 s.", "Its runs, timed or not, include those on the perfect crystal, and the semilocal search for the defect's structures."]}}